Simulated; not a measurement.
{"series": "The resistivity of compounds for wiring that are off their composition (those whose own defects typically add over 60 µΩ·cm per at.%)", "what_changes": "the compound, and the element in excess", "about": "These values are gathered from the members' own records, and the series may have further members that aren't given here. A pair of members is compared in the methods that have both. The methods disagree on it if two put it in opposite orders, each by more than any stated margin, and it's otherwise too close to tell if one is within that margin. Signs are counted likewise. A percentage is null where the mean size is within the margin. Agreement between methods doesn't show that they're right.", "quantities": [{"quantity": "the added resistivity in the dilute limit, in µΩ·cm for each at.% of excess", "methods_and_checks": ["The cold residual resistivity of a lone relaxed defect, by plane-wave PAW DFT, with no spin–orbit coupling. This method passed its lab check on elemental metals. The main method differed from the measured residual resistivities of 67 solutes and vacancies, in 12 elemental metals, by 30% on average, where our limit for passing is 35%. The 6 vacancies were off by a factor of 1.6 on average (5 too high), and the 12 solutes in cobalt by a factor of 1.6 on average (11 too low). The worst was a magnetic solute, too low by a factor of 4.9 in r²SCAN, but within a quarter in three other functionals. The main method differed from 6 less certain values, among them Ru's only two, by a factor of 2.3 on average. We found no measurement for Rh, Ir or a compound. The host's chemical potentials are those of dilute vacancies and antisites (and of any self-interstitials that were calculated) at a low temperature. An excess is held by the commonest of them, as long as that has under 2% of its sites at 400 °C. Near that limit, or near a switch, several defects share it. In our tests the given value was then up to 45% off at that limit, and up to severalfold or more at a switch. No second phase is allowed for, so a real compound may not get that far off its composition."], "members": [{"member": "CoSi, with an excess of Co", "note": "It's held by Co on the Si site. Its final runs have a smearing of 0.03 eV, in place of our usual 0.1, unless this note says otherwise. Defects add very much in this crystal, as they do in semimetals. The value is only the slope at vanishing concentration, with the pure, cold crystal's Fermi level. A whole at.% would shift and blur the bands, and may add far less, as it may at room temperature. The small cell's value is 27% higher, so the large one's may not have converged. The functionals differ widely here. A magnetic defect's scattering depends on how near each puts its spin-split levels to the Fermi level, so the first one's value is no surer than the others'.", "r²SCAN": 617.0, "PBEsol": 141.0, "RPBE": 165.0}, {"member": "CoSi, with an excess of Si", "note": "It's held by a vacancy on the Co site. Its final runs have a smearing of 0.03 eV, in place of our usual 0.1, unless this note says otherwise. Defects add very much in this crystal, as they do in semimetals. The value is only the slope at vanishing concentration, with the pure, cold crystal's Fermi level. A whole at.% would shift and blur the bands, and may add far less, as it may at room temperature.", "r²SCAN": 288.0, "PBEsol": 254.0, "RPBE": 260.0}, {"member": "MoSi2, with an excess of Mo, above the switch", "r²SCAN": 39.4, "PBEsol": 70.2, "RPBE": 40.9}, {"member": "MoSi2, with an excess of Mo, below the switch", "note": "It's held by a vacancy on the Si site. As the excess grows another defect takes it over, unless a second phase forms first. In equilibrium at 400 °C, with no vibrations, the fraction of their sites that each has at that switch is about 6e-09 in r²SCAN, 3e-09 in PBEsol and 4e-07 in RPBE. Defects add very much in this crystal, as they do in semimetals. The value is only the slope at vanishing concentration, with the pure, cold crystal's Fermi level. A whole at.% would shift and blur the bands, and may add far less, as it may at room temperature. The small cell's value is 70% higher, so the large one's may not have converged. Its r²SCAN energy of formation is about 0.4 eV lower than in the small cell, and so may not have converged. In r²SCAN, PBEsol, RPBE and LAK the program warns that the defect's disturbance fills the supercell.", "r²SCAN": 699.0, "PBEsol": 522.0, "RPBE": 579.0}, {"member": "MoSi2, with an excess of Si", "note": "It's held by a vacancy on the Mo site. Defects add very much in this crystal, as they do in semimetals. The value is only the slope at vanishing concentration, with the pure, cold crystal's Fermi level. A whole at.% would shift and blur the bands, and may add far less, as it may at room temperature.", "r²SCAN": 123.0, "PBEsol": 134.0, "RPBE": 130.0}, {"member": "Al3Nb, with an excess of Al", "note": "It's held by a vacancy on the Nb site. Its final runs have a smearing of 0.03 eV, in place of our usual 0.1, unless this note says otherwise. Defects add very much in this crystal, as they do in semimetals. The value is only the slope at vanishing concentration, with the pure, cold crystal's Fermi level. A whole at.% would shift and blur the bands, and may add far less, as it may at room temperature.", "r²SCAN": 132.0, "PBEsol": 123.0, "RPBE": 133.0}, {"member": "Al3Nb, with an excess of Nb", "note": "It's held by Nb on the Al site 2b. Its final runs have a smearing of 0.03 eV, in place of our usual 0.1, unless this note says otherwise. Defects add very much in this crystal, as they do in semimetals. The value is only the slope at vanishing concentration, with the pure, cold crystal's Fermi level. A whole at.% would shift and blur the bands, and may add far less, as it may at room temperature. The small cell's value is 17% higher, so the large one's may not have converged.", "r²SCAN": 139.0, "PBEsol": 149.0, "RPBE": 141.0}, {"member": "RhSi, with an excess of Rh, above the switch", "note": "It's held by Rh on the Si site. As the excess grows another defect takes it over, unless a second phase forms first. In equilibrium at 400 °C, with no vibrations, the fraction of their sites that each has at that switch is about 3e-08 in r²SCAN, 1e-10 in PBEsol and 5e-07 in RPBE. Defects add very much in this crystal, as they do in semimetals. The value is only the slope at vanishing concentration, with the pure, cold crystal's Fermi level. A whole at.% would shift and blur the bands, and may add far less, as it may at room temperature.", "r²SCAN": 261.0, "PBEsol": 274.0, "RPBE": 282.0}, {"member": "RhSi, with an excess of Rh, below the switch", "note": "It's held by a vacancy on the Si site. As the excess grows another defect takes it over, unless a second phase forms first. In equilibrium at 400 °C, with no vibrations, the fraction of their sites that each has at that switch is about 3e-08 in r²SCAN, 1e-10 in PBEsol and 5e-07 in RPBE. Defects add very much in this crystal, as they do in semimetals. The value is only the slope at vanishing concentration, with the pure, cold crystal's Fermi level. A whole at.% would shift and blur the bands, and may add far less, as it may at room temperature.", "r²SCAN": 588.0, "PBEsol": 574.0, "RPBE": 604.0}, {"member": "RhSi, with an excess of Si, above the switch", "note": "It's held by Si on the Rh site. As the excess grows another defect takes it over, unless a second phase forms first. In equilibrium at 400 °C, with no vibrations, the fraction of their sites that each has at that switch is about 4e-11 in r²SCAN, 7e-12 in PBEsol and 2e-10 in RPBE. Defects add very much in this crystal, as they do in semimetals. The value is only the slope at vanishing concentration, with the pure, cold crystal's Fermi level. A whole at.% would shift and blur the bands, and may add far less, as it may at room temperature.", "r²SCAN": 162.0, "PBEsol": 164.0, "RPBE": 170.0}, {"member": "RhSi, with an excess of Si, below the switch", "note": "It's held by a vacancy on the Rh site. As the excess grows another defect takes it over, unless a second phase forms first. In equilibrium at 400 °C, with no vibrations, the fraction of their sites that each has at that switch is about 4e-11 in r²SCAN, 7e-12 in PBEsol and 2e-10 in RPBE. Defects add very much in this crystal, as they do in semimetals. The value is only the slope at vanishing concentration, with the pure, cold crystal's Fermi level. A whole at.% would shift and blur the bands, and may add far less, as it may at room temperature.", "r²SCAN": 176.0, "PBEsol": 179.0, "RPBE": 186.0}, {"member": "TiSi, with an excess of Si, above the switch", "note": "It's held by Si on the Ti site. As the excess grows another defect takes it over, unless a second phase forms first. In equilibrium at 400 °C, with no vibrations, the fraction of their sites that each has at that switch is about 2e-07 in r²SCAN, 6e-11 in PBEsol and 2e-07 in RPBE. Defects add very much in this crystal, as they do in semimetals. The value is only the slope at vanishing concentration, with the pure, cold crystal's Fermi level. A whole at.% would shift and blur the bands, and may add far less, as it may at room temperature.", "r²SCAN": 76.6, "PBEsol": 74.9, "RPBE": 79.8}, {"member": "TiSi, with an excess of Si, below the switch", "note": "It's held by a vacancy on the Ti site. As the excess grows another defect takes it over, unless a second phase forms first. In equilibrium at 400 °C, with no vibrations, the fraction of their sites that each has at that switch is about 2e-07 in r²SCAN, 6e-11 in PBEsol and 2e-07 in RPBE. Defects add very much in this crystal, as they do in semimetals. The value is only the slope at vanishing concentration, with the pure, cold crystal's Fermi level. A whole at.% would shift and blur the bands, and may add far less, as it may at room temperature.", "r²SCAN": 230.0, "PBEsol": 210.0, "RPBE": 218.0}, {"member": "TiSi, with an excess of Ti, above the switch", "note": "It's held by Ti on the Si site. As the excess grows another defect takes it over, unless a second phase forms first. In equilibrium at 400 °C, with no vibrations, the fraction of their sites that each has at that switch is about 2e-10 in r²SCAN, 6e-11 in PBEsol and 7e-08 in RPBE. Defects add very much in this crystal, as they do in semimetals. The value is only the slope at vanishing concentration, with the pure, cold crystal's Fermi level. A whole at.% would shift and blur the bands, and may add far less, as it may at room temperature. It has a moment only in r²SCAN, and r²SCAN tends to overstate metals' moments.", "r²SCAN": 73.0, "PBEsol": 155.0, "RPBE": 158.0}, {"member": "TiSi, with an excess of Ti, below the switch", "note": "It's held by a vacancy on the Si site. As the excess grows another defect takes it over, unless a second phase forms first. In equilibrium at 400 °C, with no vibrations, the fraction of their sites that each has at that switch is about 2e-10 in r²SCAN, 6e-11 in PBEsol and 7e-08 in RPBE. Defects add very much in this crystal, as they do in semimetals. The value is only the slope at vanishing concentration, with the pure, cold crystal's Fermi level. A whole at.% would shift and blur the bands, and may add far less, as it may at room temperature.", "r²SCAN": 276.0, "PBEsol": 252.0, "RPBE": 262.0}, {"member": "VSi2, with an excess of Si", "note": "It's held by a vacancy on the V site. Defects add very much in this crystal, as they do in semimetals. The value is only the slope at vanishing concentration, with the pure, cold crystal's Fermi level. A whole at.% would shift and blur the bands, and may add far less, as it may at room temperature.", "r²SCAN": 105.0, "PBEsol": 94.6, "RPBE": 98.5}, {"member": "VSi2, with an excess of V", "note": "It's held by V on the Si site. Defects add very much in this crystal, as they do in semimetals. The value is only the slope at vanishing concentration, with the pure, cold crystal's Fermi level. A whole at.% would shift and blur the bands, and may add far less, as it may at room temperature.", "r²SCAN": 58.8, "PBEsol": 56.3, "RPBE": 57.2}, {"member": "WSi2, with an excess of Si", "note": "It's held by a vacancy on the W site. Defects add very much in this crystal, as they do in semimetals. The value is only the slope at vanishing concentration, with the pure, cold crystal's Fermi level. A whole at.% would shift and blur the bands, and may add far less, as it may at room temperature.", "r²SCAN": 103.0, "PBEsol": 108.0, "RPBE": 103.0}, {"member": "WSi2, with an excess of W, above the switch", "note": "It's held by W on the Si site. As the excess grows another defect takes it over, unless a second phase forms first. In equilibrium at 400 °C, with no vibrations, the fraction of their sites that each has at that switch is about 2e-04 in r²SCAN, 2e-05 in PBEsol and 8e-03 in RPBE. Defects add very much in this crystal, as they do in semimetals. The value is only the slope at vanishing concentration, with the pure, cold crystal's Fermi level. A whole at.% would shift and blur the bands, and may add far less, as it may at room temperature. The small cell's value is 41% higher, so the large one's may not have converged. Spin–orbit coupling, which these values lack, raises the small cell's by 29%. In r²SCAN, PBEsol, RPBE and LAK the program warns that the defect's disturbance fills the supercell.", "r²SCAN": 60.0, "PBEsol": 55.6, "RPBE": 57.4}, {"member": "WSi2, with an excess of W, below the switch", "note": "It's held by a vacancy on the Si site. As the excess grows another defect takes it over, unless a second phase forms first. In equilibrium at 400 °C, with no vibrations, the fraction of their sites that each has at that switch is about 2e-04 in r²SCAN, 2e-05 in PBEsol and 8e-03 in RPBE. Defects add very much in this crystal, as they do in semimetals. The value is only the slope at vanishing concentration, with the pure, cold crystal's Fermi level. A whole at.% would shift and blur the bands, and may add far less, as it may at room temperature. The small cell's value is 67% higher, so the large one's may not have converged. Its r²SCAN energy of formation is about 0.3 eV lower than in the small cell, and so may not have converged. In r²SCAN, PBEsol, RPBE and LAK the program warns that the defect's disturbance fills the supercell.", "r²SCAN": 414.0, "PBEsol": 348.0, "RPBE": 369.0}, {"member": "Al3Ta, with an excess of Al", "note": "It's held by a vacancy on the Ta site. Defects add very much in this crystal, as they do in semimetals. The value is only the slope at vanishing concentration, with the pure, cold crystal's Fermi level. A whole at.% would shift and blur the bands, and may add far less, as it may at room temperature. Spin–orbit coupling, which these values lack, raises the small cell's by 145%.", "r²SCAN": 111.0, "PBEsol": 97.9, "RPBE": 106.0}, {"member": "Al3Ta, with an excess of Ta", "note": "It's held by Ta on the Al site 2b. Defects add very much in this crystal, as they do in semimetals. The value is only the slope at vanishing concentration, with the pure, cold crystal's Fermi level. A whole at.% would shift and blur the bands, and may add far less, as it may at room temperature. The small cell's value is 15% higher, so the large one's may not have converged. Spin–orbit coupling, which these values lack, raises the small cell's by 147%.", "r²SCAN": 80.4, "PBEsol": 85.0, "RPBE": 85.0}, {"member": "Al3V, with an excess of Al", "note": "It's held by a vacancy on the V site. Its final runs have a smearing of 0.03 eV, in place of our usual 0.1, unless this note says otherwise. Defects add very much in this crystal, as they do in semimetals. The value is only the slope at vanishing concentration, with the pure, cold crystal's Fermi level. A whole at.% would shift and blur the bands, and may add far less, as it may at room temperature.", "r²SCAN": 173.0, "PBEsol": 140.0, "RPBE": 155.0}, {"member": "Al3V, with an excess of V", "note": "It's held by V on the Al site 2b. Its final runs have a smearing of 0.03 eV, in place of our usual 0.1, unless this note says otherwise. Defects add very much in this crystal, as they do in semimetals. The value is only the slope at vanishing concentration, with the pure, cold crystal's Fermi level. A whole at.% would shift and blur the bands, and may add far less, as it may at room temperature. The small cell's value is 16% higher, so the large one's may not have converged. It has a moment only in r²SCAN, and r²SCAN tends to overstate metals' moments.", "r²SCAN": 110.0, "PBEsol": 126.0, "RPBE": 128.0}, {"member": "Al5W, with an excess of Al", "note": "It's held by Al on the W site. Defects add very much in this crystal, as they do in semimetals. The value is only the slope at vanishing concentration, with the pure, cold crystal's Fermi level. A whole at.% would shift and blur the bands, and may add far less, as it may at room temperature.", "r²SCAN": 111.0, "PBEsol": 111.0, "RPBE": 114.0}, {"member": "Al5W, with an excess of W, above the switch", "note": "It's held by W on the Al site 2b. As the excess grows another defect takes it over, unless a second phase forms first. In equilibrium at 400 °C, with no vibrations, the fraction of their sites that each has at that switch is about 3e-12 in r²SCAN and 7e-11 in RPBE. In PBEsol there's none while they're dilute. Defects add very much in this crystal, as they do in semimetals. The value is only the slope at vanishing concentration, with the pure, cold crystal's Fermi level. A whole at.% would shift and blur the bands, and may add far less, as it may at room temperature.", "r²SCAN": 53.5, "PBEsol": 55.3, "RPBE": 55.4}, {"member": "Al5W, with an excess of W, below the switch", "note": "It's held by a vacancy on the Al site 6g or, by the method, W on the Al site 2b. As the excess grows another defect takes it over, unless a second phase forms first. In equilibrium at 400 °C, with no vibrations, the fraction of their sites that each has at that switch is about 3e-12 in r²SCAN and 7e-11 in RPBE. In PBEsol there's none while they're dilute. Defects add very much in this crystal, as they do in semimetals. The value is only the slope at vanishing concentration, with the pure, cold crystal's Fermi level. A whole at.% would shift and blur the bands, and may add far less, as it may at room temperature. The small cell's value is 36% higher, so the large one's may not have converged.", "r²SCAN": 69.0, "PBEsol": 55.3, "RPBE": 69.0}, {"member": "Al6Re, with an excess of Al, above the switch", "note": "It's held by Al on the Re site. As the excess grows another defect takes it over, unless a second phase forms first. In equilibrium at 400 °C, with no vibrations, the fraction of their sites that each has at that switch is about 3e-08 in r²SCAN, 6e-08 in PBEsol and 9e-05 in RPBE. Defects add very much in this crystal, as they do in semimetals. The value is only the slope at vanishing concentration, with the pure, cold crystal's Fermi level. A whole at.% would shift and blur the bands, and may add far less, as it may at room temperature. The small cell's value is 22% higher, so the large one's may not have converged.", "r²SCAN": 148.0, "PBEsol": 154.0, "RPBE": 162.0}, {"member": "Al6Re, with an excess of Al, below the switch", "note": "It's held by a vacancy on the Re site. As the excess grows another defect takes it over, unless a second phase forms first. In equilibrium at 400 °C, with no vibrations, the fraction of their sites that each has at that switch is about 3e-08 in r²SCAN, 6e-08 in PBEsol and 9e-05 in RPBE. Defects add very much in this crystal, as they do in semimetals. The value is only the slope at vanishing concentration, with the pure, cold crystal's Fermi level. A whole at.% would shift and blur the bands, and may add far less, as it may at room temperature.", "r²SCAN": 101.0, "PBEsol": 104.0, "RPBE": 111.0}, {"member": "Al6Re, with an excess of Re, above the switch", "note": "It's held by Re on the Al site 8f. As the excess grows another defect takes it over, unless a second phase forms first. In equilibrium at 400 °C, with no vibrations, the fraction of their sites that each has at that switch is about 4e-09 in r²SCAN, 3e-09 in PBEsol and 7e-08 in RPBE. Defects add very much in this crystal, as they do in semimetals. The value is only the slope at vanishing concentration, with the pure, cold crystal's Fermi level. A whole at.% would shift and blur the bands, and may add far less, as it may at room temperature.", "r²SCAN": 97.4, "PBEsol": 101.0, "RPBE": 102.0}, {"member": "Al6Re, with an excess of Re, below the switch", "note": "It's held by a vacancy on the Al site 8f. As the excess grows another defect takes it over, unless a second phase forms first. In equilibrium at 400 °C, with no vibrations, the fraction of their sites that each has at that switch is about 4e-09 in r²SCAN, 3e-09 in PBEsol and 7e-08 in RPBE. Defects add very much in this crystal, as they do in semimetals. The value is only the slope at vanishing concentration, with the pure, cold crystal's Fermi level. A whole at.% would shift and blur the bands, and may add far less, as it may at room temperature. The small cell's value is 32% higher, so the large one's may not have converged.", "r²SCAN": 281.0, "PBEsol": 266.0, "RPBE": 268.0}, {"member": "Al8Mo3, with an excess of Al, above the switch", "note": "It's held by Al on the Mo site 4i. As the excess grows another defect takes it over, unless a second phase forms first. In equilibrium at 400 °C, with no vibrations, the fraction of their sites that each has at that switch is about 2e-11 in r²SCAN, 2e-11 in PBEsol and 1e-08 in RPBE. Defects add very much in this crystal, as they do in semimetals. The value is only the slope at vanishing concentration, with the pure, cold crystal's Fermi level. A whole at.% would shift and blur the bands, and may add far less, as it may at room temperature. The small cell's value is 38% higher, so the large one's may not have converged. In r²SCAN, PBEsol, RPBE and LAK the program warns that the defect's disturbance fills the supercell.", "r²SCAN": 4240.0, "PBEsol": 3540.0, "RPBE": 4230.0}, {"member": "Al8Mo3, with an excess of Al, below the switch", "note": "It's held by a vacancy on the Mo site 2a. As the excess grows another defect takes it over, unless a second phase forms first. In equilibrium at 400 °C, with no vibrations, the fraction of their sites that each has at that switch is about 2e-11 in r²SCAN, 2e-11 in PBEsol and 1e-08 in RPBE. Defects add very much in this crystal, as they do in semimetals. The value is only the slope at vanishing concentration, with the pure, cold crystal's Fermi level. A whole at.% would shift and blur the bands, and may add far less, as it may at room temperature. In r²SCAN, PBEsol, RPBE and LAK the program warns that the defect's disturbance fills the supercell.", "r²SCAN": 267.0, "PBEsol": 289.0, "RPBE": 274.0}, {"member": "Al8Mo3, with an excess of Mo", "note": "It's held by Mo on the Al site 4i (number 4). Defects add very much in this crystal, as they do in semimetals. The value is only the slope at vanishing concentration, with the pure, cold crystal's Fermi level. A whole at.% would shift and blur the bands, and may add far less, as it may at room temperature. The small cell's value is 79% lower, so the large one's may not have converged. In r²SCAN, PBEsol, RPBE and LAK the program warns that the defect's disturbance fills the supercell.", "r²SCAN": 18500.0, "PBEsol": 17100.0, "RPBE": 19000.0}, {"member": "FeSi2 (α phase, with no vacancies), with an excess of Fe, above the switch"}, {"member": "FeSi2 (α phase, with no vacancies), with an excess of Fe, below the switch"}, {"member": "FeSi2 (α phase, with no vacancies), with an excess of Si"}, {"member": "HfSi, with an excess of Hf", "note": "It's held by a vacancy on the Si site. Defects add very much in this crystal, as they do in semimetals. The value is only the slope at vanishing concentration, with the pure, cold crystal's Fermi level. A whole at.% would shift and blur the bands, and may add far less, as it may at room temperature. Spin–orbit coupling, which these values lack, raises the small cell's by 42%.", "r²SCAN": 199.0, "PBEsol": 182.0, "RPBE": 186.0}, {"member": "HfSi, with an excess of Si, above the switch", "note": "It's held by Si on the Hf site. As the excess grows another defect takes it over, unless a second phase forms first. In equilibrium at 400 °C, with no vibrations, the fraction of their sites that each has at that switch is about 3e-08 in r²SCAN, 1e-12 in PBEsol and 1e-08 in RPBE. Defects add very much in this crystal, as they do in semimetals. The value is only the slope at vanishing concentration, with the pure, cold crystal's Fermi level. A whole at.% would shift and blur the bands, and may add far less, as it may at room temperature. Spin–orbit coupling, which these values lack, raises the small cell's by 59%.", "r²SCAN": 52.7, "PBEsol": 51.5, "RPBE": 48.3}, {"member": "HfSi, with an excess of Si, below the switch", "note": "It's held by a vacancy on the Hf site. As the excess grows another defect takes it over, unless a second phase forms first. In equilibrium at 400 °C, with no vibrations, the fraction of their sites that each has at that switch is about 3e-08 in r²SCAN, 1e-12 in PBEsol and 1e-08 in RPBE. Defects add very much in this crystal, as they do in semimetals. The value is only the slope at vanishing concentration, with the pure, cold crystal's Fermi level. A whole at.% would shift and blur the bands, and may add far less, as it may at room temperature. Spin–orbit coupling, which these values lack, raises the small cell's by 44%.", "r²SCAN": 185.0, "PBEsol": 170.0, "RPBE": 175.0}, {"member": "PtAl, with an excess of Al, above the switch", "note": "It's held by Al on the Pt site. As the excess grows another defect takes it over, unless a second phase forms first. In equilibrium at 400 °C, with no vibrations, the fraction of their sites that each has at that switch is about 3e-06 in r²SCAN, 3e-07 in PBEsol and 6e-06 in RPBE. Defects add very much in this crystal, as they do in semimetals. The value is only the slope at vanishing concentration, with the pure, cold crystal's Fermi level. A whole at.% would shift and blur the bands, and may add far less, as it may at room temperature. The small cell's value is 33% higher, so the large one's may not have converged. Its r²SCAN energy of formation is about 0.3 eV lower than in the small cell, and so may not have converged. In r²SCAN, PBEsol and LAK the program warns that the defect's disturbance fills the supercell.", "r²SCAN": 53.9, "PBEsol": 52.4, "RPBE": 31.7}, {"member": "PtAl, with an excess of Al, below the switch", "note": "It's held by a vacancy on the Pt site. As the excess grows another defect takes it over, unless a second phase forms first. In equilibrium at 400 °C, with no vibrations, the fraction of their sites that each has at that switch is about 3e-06 in r²SCAN, 3e-07 in PBEsol and 6e-06 in RPBE. Defects add very much in this crystal, as they do in semimetals. The value is only the slope at vanishing concentration, with the pure, cold crystal's Fermi level. A whole at.% would shift and blur the bands, and may add far less, as it may at room temperature. Spin–orbit coupling, which these values lack, raises the small cell's by 40%.", "r²SCAN": 80.8, "PBEsol": 77.2, "RPBE": 88.2}, {"member": "PtAl, with an excess of Pt", "note": "It's held by Pt on the Al site. Defects add very much in this crystal, as they do in semimetals. The value is only the slope at vanishing concentration, with the pure, cold crystal's Fermi level. A whole at.% would shift and blur the bands, and may add far less, as it may at room temperature. The small cell's value is 22% higher, so the large one's may not have converged. Spin–orbit coupling, which these values lack, raises the small cell's by 39%.", "r²SCAN": 59.5, "PBEsol": 55.9, "RPBE": 68.2}, {"member": "RhSi (B20), with an excess of Rh, above the switch", "note": "It's held by a vacancy on the Si site or, by the method, Rh on the Si site. As the excess grows another defect takes it over, unless a second phase forms first. In equilibrium at 400 °C, with no vibrations, the fraction of their sites that each has at that switch is about 1e-04 in PBEsol. In r²SCAN and RPBE there's none while they're dilute. Defects add very much in this crystal, as they do in semimetals. The value is only the slope at vanishing concentration, with the pure, cold crystal's Fermi level. A whole at.% would shift and blur the bands, and may add far less, as it may at room temperature. The small cell's value is 58% higher, so the large one's may not have converged.", "r²SCAN": 1140.0, "PBEsol": 727.0, "RPBE": 1020.0}, {"member": "RhSi (B20), with an excess of Rh, below the switch", "note": "It's held by a vacancy on the Si site. As the excess grows another defect takes it over, unless a second phase forms first. In equilibrium at 400 °C, with no vibrations, the fraction of their sites that each has at that switch is about 1e-04 in PBEsol. In r²SCAN and RPBE there's none while they're dilute. Defects add very much in this crystal, as they do in semimetals. The value is only the slope at vanishing concentration, with the pure, cold crystal's Fermi level. A whole at.% would shift and blur the bands, and may add far less, as it may at room temperature. The small cell's value is 58% higher, so the large one's may not have converged.", "r²SCAN": 1140.0, "PBEsol": 1120.0, "RPBE": 1020.0}, {"member": "RhSi (B20), with an excess of Si", "note": "It's held by a vacancy on the Rh site. Defects add very much in this crystal, as they do in semimetals. The value is only the slope at vanishing concentration, with the pure, cold crystal's Fermi level. A whole at.% would shift and blur the bands, and may add far less, as it may at room temperature.", "r²SCAN": 200.0, "PBEsol": 190.0, "RPBE": 194.0}, {"member": "Ti3Al, with an excess of Al"}, {"member": "Ti3Al, with an excess of Ti"}, {"member": "Ti5Si3, with an excess of Si", "note": "It's held by Si between the sites. Its final runs have a smearing of 0.03 eV, in place of our usual 0.1, unless this note says otherwise. Defects add very much in this crystal, as they do in semimetals. The value is only the slope at vanishing concentration, with the pure, cold crystal's Fermi level. A whole at.% would shift and blur the bands, and may add far less, as it may at room temperature.", "r²SCAN": 77.0, "PBEsol": 72.2, "RPBE": 74.9}, {"member": "Ti5Si3, with an excess of Ti", "note": "It's held by Ti on the Si site. Its final runs have a smearing of 0.03 eV, in place of our usual 0.1, unless this note says otherwise. Defects add very much in this crystal, as they do in semimetals. The value is only the slope at vanishing concentration, with the pure, cold crystal's Fermi level. A whole at.% would shift and blur the bands, and may add far less, as it may at room temperature.", "r²SCAN": 88.0, "PBEsol": 85.5, "RPBE": 90.0}]}]}